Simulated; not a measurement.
{"formula": "CaGdCuSe2S", "space_group": "Cmcm", "property": "electric field gradients and quadrupole couplings", "method": {"name": "r²SCAN", "program": "dft", "known_error": "In our tests on 74 crystals, none a known magnet or with a U, 83 quadrupole couplings lay typically 10% from the measured ones, but small ones can be far off, and in four salts with nearly degenerate d orbitals Fe's Mössbauer splittings were mostly 1.6 to 3 times too large."}, "notes": ["The gradients are for atoms at rest. Vzz is the tensor's principal value of largest size. A coupling is the size of eQVzz/h, for the isotope's tabulated quadrupole moment Q (Stone, IAEA, INDC(NDS)-0833, 2021).", "Spin–orbit coupling is left out, which can move the gradients at and beside Gd. In our tests it moved some heavy elements' by next to nothing, and Bi's in Bi₂Se₃ by over half.", "The gradient at Gd is less sure than the known error says: in our tests on three metals, Gd's was 0.4 to 1.6 times the measured one.", "The gradients are those of the magnetic state, whose order, uneven filling of the orbitals or slight distortion can give a site a gradient or an asymmetry that the structure's symmetry forbids. Where it makes a site's atoms differ, the largest is given. An NQR line leaves out the hyperfine field of that order, which would split it.", "The remaining notes are on the crystal's structure and ground state.", "The gap in r²SCAN is typically 20 to 30% too narrow, by our tests.", "r²SCAN can choose the wrong magnetic order, or give one to a crystal that really has none."], "caution": "Some of these results are doubtful; see the notes after them.", "structure": {"cell": {"a": 3.972, "b": 12.999, "c": 10.421}, "sites": [["Ca", "4c", 0, 0.2578, 0.25], ["Gd", "4a", 0, 0, 0], ["Cu", "4c", 0, 0.5211, 0.25], ["Se", "8f", 0, 0.3537, 0.5746], ["S", "4c", 0, 0.9199, 0.25]], "relaxed_in": "r²SCAN", "starting_structure": "a calculated one from the Open Quantum Materials Database"}, "values": {"sites": {"Ca": {"Vzz_1e21_V_per_m2": -1.44, "asymmetry": 0.81, "isotope": "43Ca", "quadrupole_coupling_size_MHz": 1.42, "highest_NQR_line_MHz": 0.282}, "Gd": {"Vzz_1e21_V_per_m2": 1.64, "asymmetry": 0.1, "isotope": "155Gd", "quadrupole_coupling_size_MHz": 50.3, "highest_NQR_line_MHz": 25.2}, "Cu": {"Vzz_1e21_V_per_m2": 0.21, "asymmetry": 0.23, "Vzz_axis": "along a", "isotope": "63Cu", "quadrupole_coupling_size_MHz": 1.1, "highest_NQR_line_MHz": 0.553}, "Se": {"Vzz_1e21_V_per_m2": 9.45, "asymmetry": 0.25}, "S": {"Vzz_1e21_V_per_m2": 4.92, "asymmetry": 0.73, "isotope": "33S", "quadrupole_coupling_size_MHz": 8.26, "highest_NQR_line_MHz": 4.48}}}, "ground_state": {"method": "r²SCAN", "program": "dft", "energy_above_hull_meV_per_atom": 8, "magnetic_order": "antiferromagnetic", "kind_of_order_is_decided_in_this_method": false}, "notes_on_the_results": {"notes": ["By Löwdin's projections, Cu's d orbitals hold 9.78 electrons, and dxy + dx²−y² − (dxz + dyz)/2 − dz² is −0.01, with z along the axis of Vzz. These counts move charge from anions to cations, so they compare only between sites with like neighbours, and to about 0.03 electron. A positive imbalance makes Vzz more positive, but uneven p orbitals, which aren't counted, often outweigh it.", "Where the asymmetry is near 1, Vzz's sign and axis say little.", "The remaining notes are on the crystal's structure and ground state.", "The magnetic order is undecided, since the lowest states are too close to rank with confidence.", "The gap depends on the order: in r²SCAN and on the same k-points, another state, with a net moment of 7.0 μB per formula unit, has a gap that is 0.23 eV narrower."]}, "run_times": {"this_property": ["r²SCAN single point with electric field gradients (12 atoms, 180 k-points, spin-polarised): 73 s on 16 vCPUs (Intel Xeon).", "r²SCAN single point (12 atoms, 180 k-points, spin-polarised): 58 s on 16 vCPUs (Intel Xeon).", "Together these used 35 vCPU-minutes."]}}